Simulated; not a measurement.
{"material": "ZrO2 with Sr on 6.25% of the cation sites and compensating vacancies on 3.12% of the O sites, with the dopants in quasi-random arrangement 2, stress-free", "series": ["ZrO2 with 2 Sr on cation sites and 2 anion vacancies, in a cell of 32 formula units, stress-free: the dopants' arrangement changes"], "method": "Plane-wave PAW DFT in our DFT code, with static nuclei, in a neutral periodic cell of 32 formula units, Zr30Sr2O62. Structures were searched with the learned potential PET-MAD, which also proposed the steps, and relaxed on r²SCAN+rVV10's forces at the k-point (¼, ¼, ¼). Values in r²SCAN, PBEsol and LDA are each relaxed again in that functional, on its own lattice, and HSE06's are single points on the r²SCAN+rVV10 structures. Energies, gaps and charges are taken on four k-points that include Γ, after a search for lower electronic states, which also tries spin in the main method, and in the others if the gap is narrow. A gap is between the last filled and the first empty level there, a defect's included. The smooth cutoff is centred at 570 eV, or 510 eV in HSE06. The cell's edges are free and its angles held, but for the monoclinic phase's own. The polar phase's long axis is a, its polar and spacer layers alternate along b, and its polar axis is c. Space groups are those of the pure oxides. Each phase was tested for a plateau by relaxing its atoms further, towards 0.001 eV/Å, and then its cell if they moved, and any fall of over 0.5 meV per formula unit was kept. The cations are in one fixed quasi-random arrangement. Coordinations are Hoppe's effective ones, with their weighted bond lengths. PET-MAD tried each compensating vacancy or guest anion on each site in turn, separately in each stress-free phase. With several such vacancies that reaches only a few of their arrangements, so a phase's lowest one may lie several to tens of meV per formula unit under the one that is given. The search for the tetragonal phase leans against forms in which Hf and Zr lose their eighth bond, and of two searches for a sevenfold phase, one that keeps it whole is preferred to one that half collapses. Two cells' levels are lined up by the mean electrostatic potential at their O atoms. There is no vibrational, surface or interface energy.", "known_errors": ["The checks against measurements give mean differences, for r²SCAN+rVV10 unless another method is named. Our marks were set beforehand. A value's is in brackets, and changes between compositions or stresses have to be within 50% of their size, with 80% going the right way.", "The polar phase's lattice constants, against measured ones of HfO2 with Ce, Y or Zr and of ZrO2: 0.6% off on 16 values (mark 1%). This met our marks.", "The HSE06 gap, against a film of Hf0.5Zr0.5O2: 6% too high on 1 value (mark 10%). This met our marks.", "The tetragonal phase's energy over the monoclinic's at 0 K, against the heats of that change in hot HfO2 and ZrO2: 28% too high on 2 values (mark 30%); the change is 98% off. This missed our marks.", "Whether the dopants with which one lab found a high remanent polarisation (Y, La, Sr, Ba, Nd, Sm and Er) favour polar over monoclinic HfO2, at 6.25%, more than those with a low one (Al, Ga, In, Mg, Co and Ni): 42 of 42 pairs go the right way. This met our marks. The order within either group wasn't tested.", "Which way HfO2's phases move with more Y, Sr, Ba, Mg or Ce, against experiment: 5 of 6 go the right way. This met our marks. The wrong one is Mg's.", "Other dopants weren't checked, nor the effects of vacancies or strain.", "VASP's r²SCAN+rVV10 differs by 6% on 23 energies (of 36 meV per formula unit on average).", "In undoped crystals, on 33 energies (of 47 meV per formula unit on average), the differences from the RPA are 6% for r²SCAN+rVV10, 33% for r²SCAN, 13% for PBEsol, 35% for LDA and 50% for HSE06.", "A doped cell's stress-free phases are searched twice, the second time harder. So a lower form may remain.", "Another quasi-random arrangement of the dopants changed 84 energies between phases by 24% on average, and 28 meV per formula unit at most."], "doubts": ["Some of these results are doubtful; see the notes after them."], "energy_over_the_polar_phase_meV_per_formula_unit": {"monoclinic (P2₁/c)": {"r²SCAN+rVV10": -9.1, "r²SCAN": -24.9, "PBEsol": -28.6, "HSE06": -39.2, "methods_agree_on_the_sign": "yes among these, but the polar phase isn't kept in LDA"}, "antipolar orthorhombic (Pbca)": {"r²SCAN+rVV10": -46.0, "r²SCAN": -41.4, "PBEsol": -40.4, "HSE06": -38.3, "methods_agree_on_the_sign": "yes among these, but the polar phase isn't kept in LDA"}, "tetragonal (P4₂/nmc)": {"r²SCAN+rVV10": -27.4, "r²SCAN": -21.0, "PBEsol": -25.9, "HSE06": -20.2, "methods_agree_on_the_sign": "yes among these, but the polar phase isn't kept in LDA"}}, "lowest_of_these": {"r²SCAN+rVV10": "antipolar", "r²SCAN": "antipolar", "PBEsol": "antipolar", "HSE06": "monoclinic or antipolar (within 2 meV)"}, "changes": {"from": "ZrO2 with Sr on 6.25% of the cation sites and compensating vacancies on 3.12% of the O sites, stress-free", "the polar phase's own energy, in meV per formula unit": {"r²SCAN+rVV10": 6.6, "r²SCAN": 4.1, "PBEsol": 6.0, "HSE06": 1.1, "methods_agree_on_the_sign": "too close to tell among these, but the polar phase isn't kept in LDA"}, "the monoclinic (P2₁/c) phase's energy over the polar phase's, in meV per formula unit": {"r²SCAN+rVV10": -10.7, "r²SCAN": -10.5, "PBEsol": -11.4, "HSE06": -10.1, "methods_agree_on_the_sign": "yes among these, but the polar phase isn't kept in LDA"}, "the antipolar orthorhombic (Pbca) phase's energy over the polar phase's, in meV per formula unit": {"r²SCAN+rVV10": -24.0, "r²SCAN": -21.5, "PBEsol": -20.9, "HSE06": -19.2, "methods_agree_on_the_sign": "yes among these, but the polar phase isn't kept in LDA", "note": "The other case's record lists a doubt on this."}, "the tetragonal (P4₂/nmc) phase's energy over the polar phase's, in meV per formula unit": {"r²SCAN+rVV10": -13.8, "r²SCAN": -13.3, "PBEsol": -11.6, "HSE06": -11.8, "methods_agree_on_the_sign": "yes among these, but the polar phase isn't kept in LDA"}, "the polar phase's gap, in eV": {"r²SCAN+rVV10": 0.16, "r²SCAN": 0.14, "PBEsol": 0.12, "HSE06": 0.18, "methods_agree_on_the_sign": "yes among these, but the polar phase isn't kept in LDA"}, "the polar phase's last filled and first empty levels, in eV": {"HSE06": [0.02, 0.2]}}, "phases": {"polar orthorhombic (Pca2₁)": {"search": "PET-MAD relaxed 235 starts, of which 210 kept this phase, and r²SCAN+rVV10 refined 18.", "r²SCAN+rVV10": {"a_b_c_A": [5.266, 5.115, 5.141], "volume_per_cation_site_A3": 34.61, "by_element": {"Sr": {"coordination": 6.5, "bond_A": 2.468, "bader_charge_e": 1.6}, "Zr": {"coordination": 6.4, "bond_A": 2.136, "bader_charge_e": 2.68}, "O": {"coordination": 3.3, "bond_A": 2.142, "bader_charge_e": -1.35}}, "mean_anion_shifts_from_fluorite_A": {"tetragonal_along_a": 0.332, "polar_along_c": 0.206, "antipolar_along_c": 0.207}, "rms_shift_from_the_pure_phase_A": 0.29}, "r²SCAN": {"a_b_c_A": [5.284, 5.125, 5.154]}, "PBEsol": {"a_b_c_A": [5.255, 5.101, 5.128]}, "gap_eV": {"r²SCAN+rVV10": 4.1, "r²SCAN": 4.13, "PBEsol": 3.61, "HSE06": 5.22}, "lowest_sites_found": [{"what": "anion vacancy", "bonded_sites": ["Zr", "Zr", "Zr"], "nearest_dopant_A": 4.3, "nearest_vacancy_A": 4.9}, {"what": "anion vacancy", "bonded_sites": ["Sr", "Sr", "Zr", "Zr"], "nearest_dopant_A": 2.1, "nearest_vacancy_A": 4.9}]}, "monoclinic (P2₁/c)": {"search": "PET-MAD relaxed 171 starts, of which 171 kept this phase, and r²SCAN+rVV10 refined 17.", "r²SCAN+rVV10": {"a_b_c_A": [5.362, 5.186, 5.223], "angles_deg": [90.0, 90.0, 99.3], "volume_per_cation_site_A3": 35.84, "by_element": {"Sr": {"coordination": 6.0, "bond_A": 2.405, "bader_charge_e": 1.6}, "Zr": {"coordination": 6.5, "bond_A": 2.135, "bader_charge_e": 2.67}, "O": {"coordination": 3.3, "bond_A": 2.142, "bader_charge_e": -1.34}}}, "r²SCAN": {"a_b_c_A": [5.384, 5.202, 5.23], "angles_deg": [90.0, 90.0, 99.4]}, "PBEsol": {"a_b_c_A": [5.35, 5.179, 5.214], "angles_deg": [90.0, 90.0, 99.6]}, "LDA": {"a_b_c_A": [5.301, 5.139, 5.179], "angles_deg": [90.0, 90.0, 99.6]}, "gap_eV": {"r²SCAN+rVV10": 4.02, "r²SCAN": 4.07, "PBEsol": 3.58, "LDA": 3.53, "HSE06": 5.13}, "last_filled_and_first_empty_levels'_shifts_from_the_polar_phase_eV": {"HSE06": [-0.02, -0.11]}, "lowest_sites_found": [{"what": "anion vacancy", "bonded_sites": ["Sr", "Zr", "Zr"], "nearest_dopant_A": 2.1, "nearest_vacancy_A": 6.3}, {"what": "anion vacancy", "bonded_sites": ["Sr", "Zr", "Zr"], "nearest_dopant_A": 2.2, "nearest_vacancy_A": 6.3}]}, "antipolar orthorhombic (Pbca)": {"search": "PET-MAD relaxed 219 starts, of which 204 kept this phase, and r²SCAN+rVV10 refined 2.", "r²SCAN+rVV10": {"a_b_c_A": [5.263, 5.057, 5.152], "volume_per_cation_site_A3": 34.28, "by_element": {"Sr": {"coordination": 6.7, "bond_A": 2.499, "bader_charge_e": 1.61}, "Zr": {"coordination": 6.6, "bond_A": 2.14, "bader_charge_e": 2.68}, "O": {"coordination": 3.3, "bond_A": 2.144, "bader_charge_e": -1.35}}}, "r²SCAN": {"a_b_c_A": [5.274, 5.07, 5.164]}, "PBEsol": {"a_b_c_A": [5.249, 5.048, 5.14]}, "LDA": {"a_b_c_A": [5.206, 5.012, 5.101]}, "gap_eV": {"r²SCAN+rVV10": 4.19, "r²SCAN": 4.19, "PBEsol": 3.66, "LDA": 3.66, "HSE06": 5.3}, "last_filled_and_first_empty_levels'_shifts_from_the_polar_phase_eV": {"HSE06": [-0.03, 0.06]}, "lowest_sites_found": [{"what": "anion vacancy", "bonded_sites": ["Sr", "Zr", "Zr"], "nearest_dopant_A": 2.0, "nearest_vacancy_A": 4.7}, {"what": "anion vacancy", "bonded_sites": ["Sr", "Zr", "Zr"], "nearest_dopant_A": 2.0, "nearest_vacancy_A": 4.7}]}, "tetragonal (P4₂/nmc)": {"search": "PET-MAD relaxed 187 starts, of which 174 kept this phase, and r²SCAN+rVV10 refined 18.", "r²SCAN+rVV10": {"a_b_c_A": [5.2, 5.124, 5.114], "volume_per_cation_site_A3": 34.06, "by_element": {"Sr": {"coordination": 7.0, "bond_A": 2.474, "bader_charge_e": 1.6}, "Zr": {"coordination": 6.6, "bond_A": 2.151, "bader_charge_e": 2.69}, "O": {"coordination": 3.3, "bond_A": 2.155, "bader_charge_e": -1.35}}, "rms_shift_from_the_pure_phase_A": 0.24, "share_of_Hf_and_Zr_with_eight_bonds_of_those_that_vacancies_allow": 0.89}, "r²SCAN": {"a_b_c_A": [5.223, 5.136, 5.126]}, "PBEsol": {"a_b_c_A": [5.181, 5.111, 5.101]}, "LDA": {"a_b_c_A": [5.12, 5.07, 5.063]}, "gap_eV": {"r²SCAN+rVV10": 4.23, "r²SCAN": 4.25, "PBEsol": 3.68, "LDA": 3.64, "HSE06": 5.34}, "last_filled_and_first_empty_levels'_shifts_from_the_polar_phase_eV": {"HSE06": [0.11, 0.23]}, "lowest_sites_found": [{"what": "anion vacancy", "bonded_sites": ["Zr", "Zr", "Zr", "Zr"], "nearest_dopant_A": 4.3, "nearest_vacancy_A": 7.3}, {"what": "anion vacancy", "bonded_sites": ["Zr", "Zr", "Zr", "Zr"], "nearest_dopant_A": 4.1, "nearest_vacancy_A": 7.3}]}, "non-polar orthorhombic (Pbcn)": {"search": "PET-MAD relaxed 395 starts, of which 16 kept this phase, and r²SCAN+rVV10 refined 2.", "not_found": "In r²SCAN+rVV10 it relaxed to a structure nearer to the tetragonal phase. It ended 0.24 Å rms from the pure tetragonal phase, with 3 atoms over 0.7 Å from its sites, and 12% of the way to the antipolar phase. That end lies at -27.4 meV per formula unit from the polar phase."}}, "r²SCAN+rVV10_structure_of_the_polar_phase": {"cell_A": [[10.532, 0.0, 0.0], [0.0, 10.23, 0.0], [0.0, 0.0, 10.281]], "fractional_positions": {"Sr": "0.0041 0.0081 0.0162; 0.0082 0.2516 0.2464", "Zr": "0.0128 0.0054 0.5023; 0.9876 0.2383 0.7471; 0.9920 0.5085 0.0059; 0.0111 0.5050 0.4984; 0.9854 0.7433 0.2546; 0.9833 0.7418 0.7531; 0.2447 0.9882 0.2755; 0.2321 0.0090 0.7547; 0.2770 0.2343 0.0209; 0.2575 0.2393 0.4981; 0.2370 0.5097 0.2396; 0.2393 0.5125 0.7362; 0.2604 0.7401 0.9957; 0.2658 0.7368 0.4993; 0.5183 0.0025 0.9948; 0.5094 0.0096 0.5014; 0.4990 0.2641 0.2693; 0.4800 0.2449 0.7495; 0.5115 0.5090 0.9900; 0.5144 0.5105 0.4944; 0.4853 0.7428 0.2424; 0.4830 0.7474 0.7485; 0.7403 0.9902 0.2678; 0.7345 0.0119 0.7463; 0.7630 0.2610 0.9838; 0.7658 0.2382 0.4942; 0.7369 0.5083 0.2390; 0.7323 0.5053 0.7397; 0.7628 0.7444 0.9929; 0.7651 0.7379 0.5018", "O": "0.1821 0.1178 0.1396; 0.1259 0.1266 0.3922; 0.1319 0.1384 0.6308; 0.1302 0.1735 0.8780; 0.1319 0.3923 0.0846; 0.1636 0.3935 0.3944; 0.0741 0.4033 0.6652; 0.1288 0.6451 0.1263; 0.1151 0.6368 0.3753; 0.1371 0.6422 0.6233; 0.1104 0.6052 0.8723; 0.0754 0.9050 0.2140; 0.1767 0.8971 0.4452; 0.0622 0.9075 0.6810; 0.1800 0.8896 0.9097; 0.4430 0.1381 0.1199; 0.3701 0.1148 0.3779; 0.3818 0.1108 0.6281; 0.3668 0.0995 0.8821; 0.3407 0.3513 0.1858; 0.4179 0.3507 0.4323; 0.3138 0.3440 0.6710; 0.4026 0.3590 0.9110; 0.3859 0.6062 0.1201; 0.3655 0.6083 0.3687; 0.3846 0.6073 0.6207; 0.3578 0.6112 0.8686; 0.3244 0.8443 0.1619; 0.4183 0.8536 0.4066; 0.3204 0.8450 0.6700; 0.4325 0.8392 0.9242; 0.7515 0.1246 0.1242; 0.6157 0.1319 0.3718; 0.6312 0.1435 0.6238; 0.6085 0.1472 0.8801; 0.5923 0.3879 0.1417; 0.6582 0.3881 0.3908; 0.5653 0.4035 0.6593; 0.6593 0.4031 0.8981; 0.6332 0.6383 0.1215; 0.6141 0.6409 0.3704; 0.6319 0.6405 0.6210; 0.6079 0.6435 0.8718; 0.5753 0.9067 0.1721; 0.6687 0.8975 0.4360; 0.5644 0.9110 0.6775; 0.6834 0.9093 0.9182; 0.8668 0.1011 0.3765; 0.8815 0.1068 0.6220; 0.8561 0.1227 0.8669; 0.8477 0.3819 0.1320; 0.9103 0.3554 0.4297; 0.8149 0.3430 0.6668; 0.9291 0.3522 0.9032; 0.8820 0.6218 0.1256; 0.8609 0.6052 0.3733; 0.8855 0.6076 0.6238; 0.8494 0.5987 0.8741; 0.8294 0.8526 0.1643; 0.9205 0.8428 0.4251; 0.8153 0.8415 0.6762; 0.9293 0.8182 0.9213"}}, "notes_on_the_results": {"doubts": ["The cell that is listed as the polar phase is strongly distorted, and lies 31% of the way to the tetragonal phase. The other energies count from it.", "In LDA, the polar phase relaxed to a structure nearer to the tetragonal phase. It ended 0.21 Å rms from the pure tetragonal phase, with 2 atoms over 0.7 Å from its sites, and 11% of the way to the polar phase."]}, "run_times": ["one phase's search with PET-MAD, and its r²SCAN+rVV10 relaxations in our DFT code, 4 runs (94 atoms): 940 to 1,730 s each on 4 vCPUs (AMD EPYC).", "one phase's search with PET-MAD, and its r²SCAN+rVV10 relaxations in our DFT code, 6 runs (94 atoms): 1,564 to 5,668 s each on 8 vCPUs (AMD EPYC, Intel Xeon).", "tighter r²SCAN+rVV10 relaxations of the phases in our DFT code, 4 runs (94 atoms): 64 to 86 s each on 8 vCPUs (AMD EPYC, Intel Xeon).", "r²SCAN+rVV10 single points in our DFT code, with a search for lower electronic states and Bader charges (94 atoms): 1,482 s on 8 vCPUs (Intel Xeon).", "the phases, bands and saddle relaxed again in r²SCAN, in our DFT code, with steps from PET-MAD (94 atoms): 1,312 s on 8 vCPUs (AMD EPYC).", "tighter r²SCAN relaxations of the phases in our DFT code (94 atoms): 329 s on 8 vCPUs (AMD EPYC).", "r²SCAN single points in our DFT code, with a search for lower electronic states (94 atoms): 1,439 s on 8 vCPUs (Intel Xeon).", "the phases, bands and saddle relaxed again in PBEsol, in our DFT code, with steps from PET-MAD (94 atoms): 1,725 s on 8 vCPUs (AMD EPYC).", "tighter PBEsol relaxations of the phases in our DFT code (94 atoms): 331 s on 8 vCPUs (Intel Xeon).", "PBEsol single points in our DFT code, with a search for lower electronic states (94 atoms): 165 s on 8 vCPUs (AMD EPYC).", "the phases, bands and saddle relaxed again in LDA, in our DFT code, with steps from PET-MAD (94 atoms): 214 s on 8 vCPUs (Intel Xeon).", "tighter LDA relaxations of the phases in our DFT code (94 atoms): 163 s on 8 vCPUs (Intel Xeon).", "LDA single points in our DFT code, with a search for lower electronic states (94 atoms): 83 s on 8 vCPUs (Intel Xeon).", "HSE06 single points in our DFT code, with a search for lower electronic states (94 atoms): 2,102 s on 16 vCPUs (Intel Xeon)."]}